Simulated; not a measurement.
{"formula": "Rb4KZn3F12", "space_group": "Im-3m", "property": "relaxed structure and formation energy", "method": {"name": "r²SCAN", "program": "dft", "known_error": "On oxides and halides in our tests, it missed measured formation enthalpies by 0.07 eV per atom and volumes by 1% on average. Its competing phases and elements may have used any of our builds. Put on one zero, their energies agreed within 0.13 meV per atom in nine of ten, but about one magnetic run in fifty ended in another state."}, "notes": ["A learned potential took the relaxation's first steps, and DFT finished it. No distortion of lower symmetry was looked for, except any that an order of spins or orbitals brings, so the crystal may be unstable against one.", "The hull is built from a list of measured and predicted phases of these elements, in the same method. Most of those were relaxed by a learned potential and then loosely by DFT, which in a few left the potential's cell as it was.", "The states at the Fermi level are averaged over about 0.1 eV.", "A label such as F1 counts that element's sites, in the structure's order.", "The formation energy is relative to bcc Rb, bcc K, hcp Zn and F₂ molecules.", "Our list of phases has no other structure of this formula, so none was compared.", "Without a U, r²SCAN can turn an insulating oxide or halide with moments into a metal.", "r²SCAN can give a metal moments that are too large, or that the real one lacks, and can choose the wrong order."], "caution": "Some of these results are doubtful; see the notes after them.", "structure": {"cell": {"a": 8.512}, "sites": [["Rb", "8c", 0.25, 0.25, 0.25], ["K", "2a", 0, 0, 0], ["Zn", "6b", 0, 0.5, 0.5], ["F", "12d", 0.25, 0, 0.5], ["F", "12e", 0.283, 0, 0]], "relaxed_in": "r²SCAN", "before_relaxation": {"source": "a calculated one from the Alexandria database", "space_group": "Im-3m", "cell": {"a": 8.689}, "sites": [["Rb", "8c", 0.25, 0.25, 0.25], ["K", "2a", 0, 0, 0], ["Zn", "6b", 0, 0.5, 0.5], ["F", "12d", 0.25, 0, 0.5], ["F", "12e", 0.2826, 0, 0]]}}, "values": {"formation_energy_eV_per_atom": -2.723, "energy_above_hull_meV_per_atom": 4, "cohesive_energy_eV_per_atom": 3.66, "band_gap_eV": 0.0, "states_at_fermi_level_per_eV_per_atom": 0.25, "unenhanced_sommerfeld_coefficient_mJ_per_K2_per_mol_of_atoms": 0.6, "density_g_per_cm3": 4.34, "volume_Å3_per_atom": 15.42, "magnetic_order": "ferromagnetic", "kind_of_order_is_decided_in_this_method": false, "net_moment_μB_per_formula_unit": 1.0, "dimensions_of_bonding": 3, "is_polar": false, "nearest_neighbours_Å": {"Zn–F": 1.85, "K–F": 2.41, "Rb–F": 3.01}, "neighbours": {"Rb": "12 F (6 at 3.01 and 6 at 3.02 Å) [RbF₁₂ cuboctahedron]", "K": "6 F at 2.41 Å [KF₆ octahedron]", "Zn": "6 F (2 at 1.85 and 4 at 2.13 Å, the nearest two 180° apart) [ZnF₆ octahedron, uneven bonds]", "F1": "2 Zn at 2.13 Å (180° apart) and 4 Rb at 3.01 Å", "F2": "1 Zn at 1.85 Å, 1 K at 2.41 Å and 4 Rb at 3.02 Å"}, "shortest_distances_of_other_pairs_Å": {"Rb–K": 3.69, "Rb–Zn": 3.69}, "lowest_mixture_of_other_formulas": [{"formula": "Rb2ZnF5", "space_group": "P4/mmm", "share_of_atoms": 0.4, "formation_energy_eV_per_atom": -2.545, "structure_is_from": "Alexandria"}, {"formula": "Rb2ZnF4", "space_group": "I4/mmm", "share_of_atoms": 0.35, "formation_energy_eV_per_atom": -2.856, "structure_is_from": "the Materials Project"}, {"formula": "KZnF3", "space_group": "Pm-3m", "share_of_atoms": 0.25, "formation_energy_eV_per_atom": -2.836}], "energy_above_that_mixture_meV_per_atom": 4}, "notes_on_the_results": {"notes": ["A rougher run with slight opposed spins ended close enough in energy to parallel spins that those may not be the lowest, so the kind of order isn't decided.", "Through its 6 F, Zn shares corners with 4 Zn (Zn–F–Zn 180°). That count leaves out Rb and K.", "Its Fermi level lies about 0.2 eV below a gap of about 5.7 eV, with 1 hole between them for every 20 atoms. A functional without exact exchange, or a high symmetry, can spread out a carrier that the real crystal traps."]}, "run_times": {"relaxation_and_ground_state": ["The learned potential PET-MAD, first guess at the structure, which DFT may not use (20 atoms): 19 s on 4 vCPUs (AMD EPYC).", "r²SCAN single point, 6 runs (20 atoms): from 7 s (4×4×4 k-mesh, light settings) to 29 s (4×4×4 k-mesh, spin-polarised, light settings) on 4 vCPUs (Intel Xeon), summing to 84 s.", "r²SCAN single point, 3 runs (spin-polarised): from 7 s (20 atoms, 7×7×7 k-mesh) to 22 s (40 atoms, 32 k-points, light settings) on 16 vCPUs, summing to 45 s.", "r²SCAN relaxation (20 atoms, 5×5×5 k-mesh, spin-polarised, 5 steps): 9 s on 16 vCPUs (Intel Xeon).", "r²SCAN single point with band energies, 2 runs (20 atoms, 7×7×7 k-mesh, spin-polarised): 7 s (bands at 16 k-points) and 21 s (bands at 47 k-points) on 16 vCPUs.", "Together these used 29 vCPU-minutes."]}}